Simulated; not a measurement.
{"formula": "Sr4V2O4(Se2O5)(SeO3)4", "space_group": "Fdd2", "property": "relaxed structure and ground state", "method": {"name": "PBE", "program": "dft", "in_general": "The crystal is relaxed with density functional theory in a plane-wave PAW code, using PBE, a GGA functional, with spin. DFT starts from a learned potential's guess (PET-MAD or PET-OMat) where that lies near the starting structure, and from the starting structure too where the guess goes far. A few collinear magnetic orders are tried wherever a moment survives, and the relaxation keeps the starting symmetry unless such an order lowers it. All this is at 0 K, for perfectly ordered crystals, without zero-point energy, spin–orbit coupling, a Hubbard U or long-range dispersion forces."}, "structure": {"cell": {"a": 12.248, "b": 26.128, "c": 13.278}, "sites": [["Sr", "16b", 0.1021, 0.2119, 0], ["Sr", "16b", 0.1218, 0.3735, 0.9724], ["V", "16b", 0.1055, 0.1314, 0.2556], ["Se", "16b", 0.0984, 0.0637, 0.9528], ["Se", "16b", 0.1059, 0.4475, 0.7219], ["Se", "16b", 0.1276, 0.0179, 0.5119], ["O", "8a", 0, 0, 0.4454], ["O", "16b", 0.0146, 0.4223, 0.5285], ["O", "16b", 0.038, 0.4032, 0.7981], ["O", "16b", 0.0388, 0.2139, 0.5472], ["O", "16b", 0.0444, 0.0532, 0.835], ["O", "16b", 0.0577, 0.1653, 0.161], ["O", "16b", 0.0821, 0.0441, 0.6207], ["O", "16b", 0.0713, 0.1542, 0.3955], ["O", "16b", 0.0795, 0.2099, 0.8015], ["O", "16b", 0.0851, 0.3293, 0.4628], ["O", "16b", 0.0872, 0.3715, 0.1824]], "relaxed_in": "PBE", "starting_structure": "a measured one from the Crystallography Open Database", "before_relaxation": {"space_group": "Fdd2", "cell": {"a": 12.158, "b": 25.161, "c": 12.859}, "sites": [["Sr", "16b", 0.1094, 0.2143, 0], ["Sr", "16b", 0.1212, 0.3794, 0.9769], ["V", "16b", 0.1055, 0.1305, 0.2555], ["Se", "16b", 0.098, 0.061, 0.9578], ["Se", "16b", 0.1099, 0.4502, 0.7235], ["Se", "16b", 0.1206, 0.0255, 0.5062], ["O", "8a", 0, 0, 0.4412], ["O", "16b", 0.0166, 0.4251, 0.53], ["O", "16b", 0.0352, 0.4066, 0.7971], ["O", "16b", 0.0388, 0.2139, 0.5562], ["O", "16b", 0.0476, 0.0522, 0.8357], ["O", "16b", 0.0553, 0.1654, 0.1604], ["O", "16b", 0.0653, 0.0527, 0.6126], ["O", "16b", 0.0691, 0.1548, 0.3994], ["O", "16b", 0.0763, 0.2198, 0.8026], ["O", "16b", 0.0809, 0.3288, 0.4579], ["O", "16b", 0.0894, 0.3703, 0.1901]]}}, "values": {"volume_Å3_per_atom": 16.09, "density_g_per_cm3": 3.95, "formation_energy_eV_per_atom": -1.784, "band_gap_eV": 2.68, "least_direct_gap_eV": 2.68, "magnetic_order": "none"}, "measured": ["Measured at an unlisted temperature: a = 12.158 Å, b = 25.161 Å and c = 12.859 Å (Yeon et al., Inorganic Chemistry, 2011; COD 4327890). The relaxed volume is 8.0% larger. In the measured cell, the relaxed fractional coordinates put the farthest atom 0.32 Å from its measured place."], "notes_on_the_results": {"notes": ["Relaxed Sr₄V₂O₄(Se₂O₅)(SeO₃)₄: space group Fdd2, 66 atoms in the primitive cell, 16.09 Å³ per atom, 3.95 g/cm³", "Neighbours: Sr1 has 8 O at 2.52 to 2.93 Å [1 more O at 3.30 Å]. Sr2 has 8 O (7 at 2.54 to 2.82 and 1 at 3.17 Å) [1 more O at 3.49 Å]. V has 5 O (2 at 1.64 to 1.65 and 3 at 1.94 to 2.06 Å, the nearest two 110° apart). Se1, Se2 and Se3 have 3 O at 1.69 to 1.85 Å [SeO₃ trigonal pyramid]. O1 has 2 Se at 1.85 Å (123° apart). O2 has 1 Se at 1.75 Å and 1 V at 1.94 Å (Se–O–V 132°). O3 and O8 have 1 Se at 1.75 to 1.76 Å, 1 V at 1.99 to 2.06 Å (Se–O–V 123 to 128°) and 1 Sr at 2.65 to 2.68 Å. O4 and O7 have 1 Se at 1.69 Å and 2 Sr (1 at 2.54 to 2.67 and 1 at 2.87 to 3.17 Å). O5 and O11 have 1 Se at 1.72 to 1.73 Å and 3 Sr at 2.58 to 2.93 Å. O6 and O10 have 1 V at 1.64 to 1.65 Å and 1 Sr at 2.52 to 2.58 Å. O9 has 1 Se at 1.69 Å and 2 Sr at 2.56 and 2.65 Å. The shortest Sr–Se distance is 3.45 Å and Sr–V 3.88 Å.", "DFT ends in this structure both from the starting structure and from a learned potential's guess.", "Formation energy: −1.784 eV per atom, from fcc Sr (space group Fm-3m), bcc V (space group Im-3m), trigonal Se (space group P3_121) and O₂ molecules.", "Magnetism: no moments survive from a start with parallel spins.", "Band gap (PBE): 2.68 eV, direct, at Γ."]}, "run_times": {"this_calculation": ["The learned potential PET-OMat, first guess at the structure, which DFT may not use (66 atoms): 19 s on 4 vCPUs (AMD EPYC).", "PBE single point, 3 runs (66 atoms): from 25 s (9 k-points, spin-polarised) to 1.8 min (45 k-points) on 16 vCPUs, summing to 2.6 min.", "PBE relaxation, 2 runs (66 atoms, 9 k-points): 33 s (9 steps) and 42 s (10 steps) on 16 vCPUs (AMD EPYC).", "PBE single point with band energies, 2 runs (66 atoms, 9 k-points): 55 s (bands at 41 k-points) and 73 s (bands at 12 k-points) on 16 vCPUs.", "Together these used 97 vCPU-minutes."]}}